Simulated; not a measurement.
{"formula": "Cu3N", "space_group": "Pm-3m", "property": "the optical frequencies, with the atoms that move in each", "method": {"name": "lattice dynamics at Γ, starting from the crystal as relaxed in r²SCAN+rVV10", "program": "our DFT code", "run_in": "r²SCAN+rVV10", "as_run": ["Our DFT code calculated the vibrations at Γ from displacements in r²SCAN+rVV10, for the relaxed crystal."], "in_general": "The harmonic frequencies at the zone centre of the primitive cell are calculated in the ground state's own method and magnetic order, for a metal or an insulator. They leave out the longitudinal shift, anharmonicity and the rest of the zone, so they can't show that a crystal is stable. Against 15 or more crystals' measurements, r²SCAN's and HSE06's highest frequency was typically 2 or 3% off, more if soft. Our DFT code gives the force constants, or VASP the forces on displaced atoms, from which our own scripts take them. The scripts impose the crystal's symmetry and the acoustic sum rule, and find the modes."}, "notes": ["Our DFT code calculated the vibrations at Γ from displacements in r²SCAN+rVV10, for the relaxed crystal."], "values": {"lowest_optical_vibration_at_Γ_in_cm⁻¹": 93, "highest_vibration_at_Γ_without_the_longitudinal_shift_in_cm⁻¹": 680}, "structure": {"cell": {"a": 3.775}, "sites": [["Cu", "3c", 0, 0.5, 0.5], ["N", "1b", 0.5, 0.5, 0.5]], "relaxed_in": "r²SCAN+rVV10", "starting_structure": "a measured one from the Crystallography Open Database"}, "notes_on_the_results": {"notes": ["Optical vibrations at Γ in cm⁻¹, each with the element that has the largest share of its kinetic energy: 93 (×3, 100% Cu), 160 (×3, 89% Cu), 680 (×3, 82% N). In a polar crystal these are the transverse frequencies.", "Each element's frequency in cm⁻¹, if one of its atoms moved in every primitive cell, all in step, with the other atoms held, as a root mean square over sites and directions: Cu 195 and N 619. That leaves out the forces between an atom and its own copies, the nearest 3.8 Å away, so an atom that moved alone could be far faster. The root mean square of all the frequencies at Γ, with the three acoustic ones as zero, is 352 cm⁻¹."]}, "run_times": {"this_calculation": ["Our DFT code, r²SCAN+rVV10 finite-difference Γ-point phonons with their ground state (4 atoms, 686 k-points): 6 s on 16 vCPUs (AMD EPYC)."]}}